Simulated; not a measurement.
{"step": "Si–F + H₂O → Si–OH + HF", "site": "a dangling bond on Si, backed by two C and one N", "place": "0.6 Å into the 4H-SiC from interface 1, 4H-SiC(11-20) under nitrided SiO₂", "stack": "nitrided SiO₂ on 4H-SiC(11-20)", "series": ["water at one passivated site (at H162, a dangling bond on Si, backed by two C and one N) in a stack of nitrided SiO₂ on 4H-SiC(11-20), by the passivant"], "model": "The clean cell has 251 atoms and is 10.7 × 10.1 Å in the plane. It repeats 15 Å of 4H-SiC and 12 Å of amorphous SiO₂, with no vacuum. In the plane the 4H-SiC has r²SCAN's lattice constant (a = 3.078 Å). The film is one small, fully bonded network of about 2.3 g/cm³, which stands in for the glass. Each face has seven Si–O and one C–Si bonds to the film, with six threefold N atoms in place of C. The cell is one of 48 networks that were annealed by switching bonds under a model of springs, with four H atoms on chosen sorts of site. The learned potential PET-MAD relaxed the lowest, and r²SCAN chose among eight for a low energy, a clean gap, a small field in the channel and a usual density. The cell was aged until 47 anneals and pushes with PET-MAD proposed nothing that r²SCAN put 0.01 eV lower. r²SCAN then relaxed its atoms and its period. A real interface has many local structures, and this is only one.", "method": "Plane-wave PAW DFT in our DFT code, with waves that fade out about a cutoff of 510 eV and end at 561, the one k-point (¼, ¼, ¼) and 0.01 eV of Gaussian smearing. A model of springs sketched routes for this step, with its possible partners and the sides from which they meet. PET-MAD and another learned potential followed those, and proposed 3 routes. The meta-GGA r²SCAN took a single point at each one's top, and relaxed the ends of each, with all atoms free in a fixed lattice. It ran a climbing-image nudged elastic band of five inner images on 2 of them, and the one with about the lowest top is given, with a preference for the named bonds and for low ends. The screened hybrid HSE06 then relaxed that route's ends and band again. The values in the double range-separated hybrid HISS are single points on HSE06's structures. The values in r²SCAN+rVV10 and the GGA RPBE are single points on r²SCAN's structures. The periodic images of each stage's fitted dipole are removed by this study's own model of layered dielectrics. Every functional's start, top and end were solved with a search for lower electronic states. This is one step at one site of one model, and another mechanism can be lower. The energies have no vibrations, tunnelling or temperature.", "known_errors": "Against 10 measured activation energies of H₂'s reaction with dangling bonds and of the H's loss, with zero-point terms, HSE06 was 0.35 eV off on average (16% of their size). That missed our marks, but beat predicting no change between like cases. The others' mean misses were: HISS 0.36 eV (17%), r²SCAN 0.39 eV (18%). At the Si and Ge of a channel, its barriers counted from H₂ in the gas were on average 0.33 eV too low (21%), and its energies to free an H atom 0.48 eV too high (18%). Some of the measured barriers count from H₂ dissolved in the oxide, which could move that first error by 0.1 eV (6%) either way. Those are all in Si, SiGe, SiC or SiO₂, and no other material's, passivant's or step's energy was checked. In 162 cases drawn at random, a wider search from another seed found a top over 0.1 eV lower in r²SCAN for 11, by up to 1.05 eV (65% of its barrier). In 124 cases, VASP's r²SCAN barrier on the same structures differed by 0.01 eV on average (0.9%). A site alone was relaxed once from the clean stack's structure, with no search for lower forms. ", "notes": ["In HSE06 and r²SCAN the program warned that an end may lie above its minimum, which would make the barrier from it too low.", "In HSE06 the path passes a well of at least 0.21 eV, so it is more than one step, and only one of its tops was climbed.", "In HSE06 the path dips at least 0.06 eV under its start on that side of the top, so the barrier from that dip is higher.", "In r²SCAN another route's start, with the reactants placed otherwise, lies 0.08 eV under this one's, so the barrier from there is that much higher."], "conventions": "The reaction energy is the end's less the start's. Each is this route's own local minimum, with the reactants or the products side by side, and their lowest form can lie well under it. Atoms keep their numbers in the clean stack, but for added ones and the site's own H, which follow those, and z runs across the layers. Each near atom is given in one periodic image, so a bond may cross the cell's edge. An IAO charge is an atom's charge in our DFT code's intrinsic atomic orbitals.", "bonds_in_HSE06": {"broken": ["Si157–F252", "O253–H255"], "formed": ["Si157–O253", "F252–H255"]}, "barrier_eV": {"HSE06": 1.16, "HISS": 1.24, "r²SCAN": 1.15, "r²SCAN+rVV10": 1.12, "RPBE": 1.11}, "reverse_barrier_eV": {"HSE06": 0.4, "HISS": 0.45, "r²SCAN": 0.41, "r²SCAN+rVV10": 0.41, "RPBE": 0.36}, "reaction_energy_eV": {"HSE06": 0.76, "HISS": 0.79, "r²SCAN": 0.74, "r²SCAN+rVV10": 0.71, "RPBE": 0.75}, "eV over the neutral passivated site alone and H₂O in the gas": {"start": {"HSE06": 0.59, "HISS": 0.5, "r²SCAN": 0.34, "r²SCAN+rVV10": 0.12, "RPBE": 1.17}, "top": {"HSE06": 1.74, "HISS": 1.73, "r²SCAN": 1.5, "r²SCAN+rVV10": 1.24, "RPBE": 2.28}, "end": {"HSE06": 1.34, "HISS": 1.28, "r²SCAN": 1.08, "r²SCAN+rVV10": 0.83, "RPBE": 1.92}}, "agreement_of_the_functionals": {"spread_of_the_barrier": "0.13 eV, or 11% of HSE06's barrier", "all_give_the_reaction_energy_one_sign": true}, "paths": {"HSE06": {"distance_along_it_angstrom": [0.0, 2.26, 4.46, 6.56, 9.46, 11.54, 13.61], "uncorrected_energy_eV": [0.0, -0.04, 0.15, -0.06, 0.5, 1.16, 0.76], "lengths_angstrom": {"Si157–F252": [1.6, 1.6, 1.6, 1.6, 1.61, 2.11, 3.48], "Si157–O253": [4.07, 4.07, 3.83, 4.12, 2.45, 1.76, 1.67], "F252–H255": [3.24, 1.95, 1.62, 1.83, 1.98, 1.18, 0.97], "O253–H255": [0.96, 0.96, 0.96, 0.96, 0.96, 1.14, 1.49]}}, "r²SCAN": {"distance_along_it_angstrom": [0.0, 2.02, 3.71, 6.03, 8.36, 10.01, 12.16], "uncorrected_energy_eV": [0.0, 0.05, 0.03, 0.16, 0.45, 1.16, 0.74], "lengths_angstrom": {"Si157–F252": [1.6, 1.6, 1.6, 1.6, 1.64, 2.12, 3.53], "Si157–O253": [4.06, 4.11, 4.07, 3.5, 2.06, 1.77, 1.68], "F252–H255": [3.28, 2.46, 1.76, 1.75, 2.06, 1.19, 0.98], "O253–H255": [0.96, 0.96, 0.96, 0.96, 0.97, 1.14, 1.49]}}}, "hydrogen's_vibrations_in_r²SCAN": {"moving_atoms_with_all_others_held": ["H255"], "harmonic_modes_per_cm": {"start": [570, 1190, 3646], "top": [371, 1035, 1937], "end": [898, 1051, 2807]}, "note": "The top's unstable mode needs atoms that are held here, so it isn't among these, and the top's zero-point term keeps a mode too many.", "zero_point_energy_to_add_eV": {"barrier": {"H": -0.128, "D": -0.09}, "reverse_barrier": {"H": -0.088, "D": -0.062}, "reaction_energy": {"H": -0.04, "D": -0.029}}}, "rates": {"about": "Estimates as (kT/h) exp(−barrier/kT), with any zero-point term above, and with no entropy or tunnelling. They are for atoms that already lie as at that end, so the supply of a reactant isn't in them. A barrier under 0.15 eV has none, nor has a path with no top between its ends, or an end that is held or that lies over a dip. The isotope ratio is from the harmonic partition functions of the modes above. An error of 0.1 eV is a factor of 18 at 125 °C, and of 6 at 400 °C.", "forward at 125 °C": {"log10_per_second": {"HSE06": -0.1, "HISS": -1.2, "r²SCAN": 0.0, "r²SCAN+rVV10": 0.4, "RPBE": 0.5}, "spread_in_decades": 1.7, "rate_over_that_with_D_for_every_moving_H": 2.8}, "forward at 400 °C": {"log10_per_second": {"HSE06": 5.4, "HISS": 4.8, "r²SCAN": 5.5, "r²SCAN+rVV10": 5.7, "RPBE": 5.8}, "spread_in_decades": 1.0, "rate_over_that_with_D_for_every_moving_H": 1.7}, "reverse at 125 °C": {"log10_per_second": {"HSE06": 9.0, "HISS": 8.3, "r²SCAN": 8.8, "r²SCAN+rVV10": 8.8, "RPBE": 9.5}, "spread_in_decades": 1.2, "rate_over_that_with_D_for_every_moving_H": 1.9}, "reverse at 400 °C": {"log10_per_second": {"HSE06": 10.8, "HISS": 10.4, "r²SCAN": 10.7, "r²SCAN+rVV10": 10.7, "RPBE": 11.1}, "spread_in_decades": 0.7, "rate_over_that_with_D_for_every_moving_H": 1.4}}, "electrons_in_HSE06": {"gap of 4H-SiC, eV": 3.13, "start": {"iao_charges": {"F252": -0.52, "O253": -0.77, "H254": 0.39, "H255": 0.38, "Si157": 1.45}, "localised orbitals over the valence edge of 4H-SiC": [{"eV": -1.97, "spin": "both", "filling": 1.0, "largest_shares": {"O253": 0.36}}]}, "top": {"iao_charges": {"F252": -0.56, "O253": -0.72, "H254": 0.41, "H255": 0.43, "Si157": 1.39}}, "end": {"iao_charges": {"F252": -0.49, "O253": -0.78, "H254": 0.42, "H255": 0.43, "Si157": 1.37}}}, "ends_in_HSE06": {"start": [{"atom": "F252", "bonds_angstrom": {"Si157": 1.597}}, {"atom": "O253", "bonds_angstrom": {"H254": 0.958, "H255": 0.96}, "bond_angles_degrees": [106.5]}, {"atom": "H254", "bonds_angstrom": {"O253": 0.958}}, {"atom": "H255", "bonds_angstrom": {"O253": 0.96}}, {"atom": "Si157", "bonds_angstrom": {"F252": 1.597, "N148": 1.741, "C144": 1.86, "C158": 1.876}, "bond_angles_degrees": [104.9, 105.9, 107.6, 107.6, 113.2, 117.1]}], "end": [{"atom": "F252", "bonds_angstrom": {"H255": 0.97}}, {"atom": "O253", "bonds_angstrom": {"H254": 0.963, "Si157": 1.672}, "bond_angles_degrees": [116.0]}, {"atom": "H254", "bonds_angstrom": {"O253": 0.963}}, {"atom": "H255", "bonds_angstrom": {"F252": 0.97}}, {"atom": "Si157", "bonds_angstrom": {"O253": 1.672, "N148": 1.745, "C144": 1.875, "C158": 1.883}, "bond_angles_degrees": [103.9, 106.0, 107.3, 110.4, 111.8, 117.3]}]}, "near_atoms_in_HSE06_angstrom": {"start": {"H255": [1.11, 0.1, 2.6], "O253": [0.4, -0.26, 2.07], "F252": [0.45, -0.24, -0.55], "H254": [0.58, 0.01, 1.17], "Si157": [1.1, 0.31, -1.9], "O228": [-1.87, -0.99, 1.21], "O220": [-1.54, 1.59, 1.96], "C158": [1.09, 2.18, -1.81], "O198": [-1.59, -2.57, -0.77], "Si188": [-1.66, -2.5, 0.82], "Si183": [-2.07, 0.11, 2.36], "O243": [-1.41, 2.48, -0.5], "C144": [0.1, -0.36, -3.32], "O194": [1.67, 2.58, 1.07], "N148": [2.65, -0.47, -2.04], "O224": [-0.29, -3.06, 1.39], "N156": [-2.69, -0.36, -2.09], "Si169": [-2.17, 2.61, 0.9], "O231": [3.23, -1.0, 1.81], "Si147": [2.68, -2.23, -1.78], "O244": [2.49, 1.1, 3.12], "O199": [0.37, -2.13, 3.88], "Si185": [2.0, 2.58, 2.65], "O217": [-1.64, -0.29, 3.85], "Si167": [0.56, -3.25, 2.73], "O235": [-3.71, 0.19, 2.29], "O251": [-3.74, 2.25, 0.73], "Si184": [3.78, 0.22, 2.68], "Si149": [-4.26, 0.39, -1.85], "O238": [0.74, 2.98, 3.59], "Si139": [1.93, 2.81, -3.4], "Si170": [-4.54, 0.9, 1.1], "O215": [-4.72, 0.06, -0.31], "Si129": [3.65, 0.24, -3.34], "Si125": [1.01, 0.26, -4.9]}, "top, those over 0.1 Å from the start": {"H255": [0.0, 0.0, 0.0], "O253": [1.06, -0.38, -0.12], "F252": [-0.78, 0.44, -0.77], "H254": [1.81, -0.35, 0.51], "Si157": [1.08, 0.29, -1.75], "O228": [-1.55, -1.08, 1.48], "O220": [-1.55, 1.54, 1.86], "O198": [-1.63, -2.43, -0.73], "O243": [-1.53, 2.8, -0.48], "O224": [-0.26, -3.25, 1.29], "N156": [-2.78, -0.39, -2.14], "O231": [3.02, -0.95, 1.75], "O244": [2.37, 1.11, 3.11], "O199": [0.29, -1.92, 3.6], "O217": [-1.64, -0.08, 3.88], "O235": [-3.74, 0.05, 2.16], "Si184": [3.64, 0.22, 2.69], "O238": [0.67, 3.06, 3.57], "Si170": [-4.62, 0.85, 1.06], "O215": [-4.81, 0.04, -0.35]}, "end, those over 0.1 Å from the start": {"H255": [-0.96, 0.1, -0.15], "O253": [0.47, -0.21, -0.39], "F252": [-1.9, 0.34, -0.07], "H254": [1.03, -0.07, 0.38], "O228": [-1.54, -1.22, 1.77], "O198": [-1.66, -2.32, -0.67], "Si188": [-1.6, -2.56, 0.9], "Si183": [-2.11, 0.1, 2.47], "O243": [-1.34, 2.71, -0.4], "O224": [-0.22, -3.28, 1.28], "N156": [-2.78, -0.39, -2.23], "O231": [3.06, -0.98, 1.77], "O199": [0.32, -1.95, 3.64], "O217": [-1.65, -0.08, 4.0], "O235": [-3.71, 0.03, 2.19], "Si184": [3.68, 0.21, 2.67]}}, "other_routes_in_r²SCAN": ["Its top lies 0.00 eV over the given one's."], "run_times": ["r²SCAN relaxation in our DFT code (251 atoms): 35 s on 16 vCPUs (AMD EPYC).", "r²SCAN single point with a search for lower states in our DFT code, 5 runs (251 to 254 atoms): 76 to 449 s each on 16 vCPUs (AMD EPYC, Intel Xeon).", "sketches of the reaction's routes from a model of springs: 6 s on 2 vCPUs (AMD EPYC).", "searches for saddles and their ends with a learned potential, and not DFT (254 atoms): 65 s on one shared H100.", "r²SCAN single point in our DFT code, 3 runs (254 atoms): 31 to 65 s each on 16 vCPUs (AMD EPYC, AMD EPYC 9R45, Intel Xeon).", "r²SCAN relaxation of a reaction's end in our DFT code, 7 runs (251 to 254 atoms): 66 to 138 s each on 16 vCPUs (AMD EPYC, Intel Xeon, Intel Xeon 6975P-C).", "search of the reaction's routes with the learned potential PET-MAD (254 atoms): 1,339 s on 16 vCPUs (AMD EPYC).", "r²SCAN elastic band in our DFT code, 2 runs (254 atoms): 605 to 685 s each on 16 vCPUs (AMD EPYC, Intel Xeon).", "HSE06 relaxation in our DFT code (251 atoms): 246 s on 16 vCPUs (AMD EPYC).", "HSE06 single point with a search for lower states in our DFT code (251 atoms): 25 s on one H200.", "HSE06 relaxation of a reaction's end in our DFT code, 2 runs (254 atoms): 15 s each on one H100.", "HSE06 elastic band in our DFT code (254 atoms): 116 s on one H100.", "HSE06 single point with a search for lower states in our DFT code, 3 runs (254 atoms): 27 to 28 s each on one H100.", "HSE06 relaxation of a reaction's end in our DFT code (251 atoms): 214 s on 16 vCPUs (AMD EPYC).", "HSE06 single point with a search for lower states in our DFT code (251 atoms): 1,343 s on 16 vCPUs (Intel Xeon).", "HISS single point with a search for lower states in our DFT code, 3 runs (254 atoms): 42 to 55 s each on one H100.", "HISS single point with a search for lower states in our DFT code (251 atoms): 45 s on one H200.", "HISS single point with a search for lower states in our DFT code (251 atoms): 976 s on 16 vCPUs (Intel Xeon).", "RPBE single point with a search for lower states in our DFT code, 5 runs (251 to 254 atoms): 60 to 164 s each on 16 vCPUs (AMD EPYC, AMD EPYC 9755).", "r²SCAN+rVV10 single point with a search for lower states in our DFT code, 5 runs (251 to 254 atoms): 76 to 187 s each on 16 vCPUs (AMD EPYC, AMD EPYC 9755, Intel Xeon 6975P-C).", "r²SCAN displacements of hydrogen in our DFT code, 3 runs (254 atoms): 95 to 199 s each on 16 vCPUs (AMD EPYC, Intel Xeon)."]}